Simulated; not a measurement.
{"formula": "NiIrGe", "space_group": "Pnma", "property": "Mössbauer parameters", "of": {"nucleus": "193Ir"}, "method": {"name": "r²SCAN", "program": "dft", "known_error": "These runs use the DFT code's usual PAW data, as the ground state did."}, "notes": ["The hyperfine field rests on the calculated magnetic order, leaves out its orbital and dipolar parts, which can be as large, and isn't given as a value. It has hardly been tested at this nucleus, and may be several times off.", "Spin–orbit coupling is left out, which can move the gradients at and beside Ir. In our tests it moved some heavy elements' by next to nothing, and Bi's in Bi₂Se₃ by over half.", "The gradients are those of the magnetic state, whose order, uneven filling of the orbitals or slight distortion can give a site a gradient or an asymmetry that the structure's symmetry forbids."], "caution": "The crystal's structure or ground state is in some doubt; see the notes after the results.", "values": {"sites": {"Ir": {"isomer_shift_mm_per_s": -0.59, "quadrupole_splitting_mm_per_s": 1.26, "Vzz_1e21_V_per_m2": 8.15, "asymmetry": 0.16, "Vzz_axis": "towards a neighbouring Ge", "contact_hyperfine_field_T": null}}}, "structure": {"cell": {"a": 5.2, "b": 3.937, "c": 7.637}, "sites": [["Ni", "4c", 0.038, 0.25, 0.216], ["Ir", "4c", 0.1834, 0.25, 0.5628], ["Ge", "4c", 0.195, 0.25, 0.888]], "relaxed_in": "r²SCAN", "starting_structure": "a calculated one from the Alexandria database"}, "ground_state": {"method": "r²SCAN", "program": "dft", "energy_above_hull_meV_per_atom": 71, "magnetic_order": "ferromagnetic", "kind_of_order_is_decided_in_this_method": false}, "notes_on_the_results": {"notes": ["The parameters are for atoms at rest. Velocities are for the γ ray of 73 keV. The splitting has the sign of eQVzz, for the ground level's tabulated quadrupole moment Q of +751 mb (Stone, IAEA, INDC(NDS)-0833, 2021).", "At Ir the calculation gives a contact hyperfine field of +2.8 T, counted as positive along the crystal's net spin moment.", "By Löwdin's projections in the DFT code, Ir's d orbitals hold 8.15 electrons, and dxy + dx²−y² − (dxz + dyz)/2 − dz² is +0.01, with z along the axis of Vzz. These counts move charge from anions to cations, so they compare only between sites with like neighbours, and to about 0.03 electron. A positive imbalance makes Vzz more positive, but uneven p orbitals, which aren't counted, often outweigh it.", "The isomer shift is against Ir metal, from the density at the nucleus by a straight line that is fitted to the measured shifts of 7 sites. So few sites make the known error itself unsure, and five of them are complex ions, which we calculated in salts of our own choice.", "The remaining notes are on the crystal's structure and ground state.", "The magnetic order is undecided, since the lowest states are too close to rank with confidence. DFT often gives a metal weak moments that the real one lacks, so this one's may not be real."]}, "run_times": {"this_property": ["r²SCAN single point with electric field gradients (12 atoms, 1,188 k-points, spin-polarised): 2.6 min on 16 vCPUs (Intel Xeon).", "r²SCAN single point with electric field gradients on a coarser k-mesh as a check (12 atoms, 560 k-points, spin-polarised): 87 s on 4 vCPUs (Intel Xeon).", "r²SCAN single point (12 atoms, 672 k-points, spin-polarised): 61 s on 16 vCPUs (AMD EPYC).", "Together these used 64 vCPU-minutes."]}}